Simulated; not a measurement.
{"formula": "SrCa4Mg5", "space_group": "P4/mmm", "property": "relaxed structure and formation energy", "method": {"name": "r²SCAN", "program": "dft", "known_error": "On alloys and other crystals with few anions or none in our tests, it missed measured formation enthalpies by 0.05 eV per atom and volumes by 1.5% on average. Its competing phases and elements may have used any of our builds. Put on one zero, their energies agreed within 0.13 meV per atom in nine of ten, but about one magnetic run in fifty ended in another state."}, "notes": ["A learned potential took the relaxation's first steps, and DFT finished it. No distortion of lower symmetry was looked for, except any that an order of spins or orbitals brings, so the crystal may be unstable against one.", "The hull is built from a list of measured and predicted phases of these elements, in the same method. Most of those were relaxed by a learned potential and then loosely by DFT, which in a few left the potential's cell as it was.", "The states at the Fermi level are averaged over about 0.1 eV.", "A label such as Ca1 counts that element's sites, in the structure's order.", "The formation energy is relative to fcc Sr (ferromagnetic in r²SCAN, unlike the real metal; the moments lower that metal by about 8 meV per Sr atom), fcc Ca and hcp Mg.", "Our list of phases has no other structure of this formula, so none was compared."], "values": {"formation_energy_eV_per_atom": -0.072, "energy_above_hull_meV_per_atom": 28, "cohesive_energy_eV_per_atom": 1.94, "band_gap_eV": 0.0, "states_at_fermi_level_per_eV_per_atom": 0.79, "unenhanced_sommerfeld_coefficient_mJ_per_K2_per_mol_of_atoms": 1.87, "density_g_per_cm3": 1.89, "volume_Å3_per_atom": 32.41, "magnetic_order": "none", "dimensions_of_bonding": 3, "is_polar": false, "nearest_neighbours_Å": {"Ca–Mg": 3.42, "Sr–Mg": 3.63}, "neighbours": {"Sr": "8 Mg at 3.63 Å, 4 Sr at 4.01 Å and 2 Ca at 4.18 Å", "Ca1": "8 Mg (4 at 3.42 and 4 at 3.45 Å), 5 Ca (1 at 3.93 and 4 at 4.01 Å) and 1 Sr at 4.18 Å", "Ca2": "8 Mg at 3.45 Å and 6 Ca (1 at 3.92, 1 at 3.93 and 4 at 4.01 Å)", "Mg1": "8 Ca at 3.45 Å", "Mg2": "4 Ca at 3.42 Å and 4 Sr at 3.63 Å", "Mg3": "8 Ca at 3.45 Å"}, "shortest_distances_of_other_pairs_Å": {"Mg–Mg": 3.88}, "lowest_mixture_of_other_formulas": [{"formula": "CaMg2", "space_group": "P6_3/mmc", "share_of_atoms": 0.75, "formation_energy_eV_per_atom": -0.131, "structure_is_from": "the Materials Project"}, {"formula": "Sr2Ca", "space_group": "P-3m1", "share_of_atoms": 0.15, "formation_energy_eV_per_atom": -0.01, "structure_is_from": "our own calculations"}, {"formula": "Ca", "share_of_atoms": 0.1}], "energy_above_that_mixture_meV_per_atom": 28}, "structure": {"cell": {"a": 4.011, "c": 20.143}, "sites": [["Sr", "1a", 0, 0, 0], ["Ca", "2g", 0, 0, 0.2074], ["Ca", "2g", 0, 0, 0.4026], ["Mg", "1d", 0.5, 0.5, 0.5], ["Mg", "2h", 0.5, 0.5, 0.1123], ["Mg", "2h", 0.5, 0.5, 0.3049]], "relaxed_in": "r²SCAN", "before_relaxation": {"source": "a calculated one from the Alexandria database", "space_group": "P4/mmm", "cell": {"a": 3.992, "c": 20.201}, "sites": [["Sr", "1a", 0, 0, 0], ["Ca", "2g", 0, 0, 0.2079], ["Ca", "2g", 0, 0, 0.4026], ["Mg", "1d", 0.5, 0.5, 0.5], ["Mg", "2h", 0.5, 0.5, 0.1115], ["Mg", "2h", 0.5, 0.5, 0.3055]]}}, "notes_on_the_results": {"notes": ["The relaxed crystal is itself among the listed phases, one from Alexandria.", "No lower state came from starting with parallel or opposed spins."]}, "run_times": {"relaxation_and_ground_state": ["The learned potential PET-MAD, first guess at the structure, which DFT may not use (10 atoms): 10 s on 4 vCPUs (AMD EPYC).", "r²SCAN single point, 10 runs (10 atoms): from 10 s (98 k-points, light settings) to 24 s (98 k-points, spin-polarised, light settings) on 4 vCPUs (AMD EPYC), summing to 2.8 min.", "r²SCAN single point, 2 runs (20 atoms, spin-polarised, light settings): 6 s (50 k-points) and 7 s (49 k-points) on 16 vCPUs (AMD EPYC).", "r²SCAN relaxation (10 atoms, 128 k-points, 4 steps): 8 s on 16 vCPUs (AMD EPYC).", "r²SCAN single point with band energies (10 atoms, 144 k-points, bands at 96 k-points): 8 s on 16 vCPUs (AMD EPYC).", "Together these used 20 vCPU-minutes."]}}